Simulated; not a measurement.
{"formula": "Ga2Al2As2O9", "space_group": "Pbam", "property": "Seebeck coefficient against doping and temperature", "of": {"carriers": "holes"}, "method": {"name": "Boltzmann equation at a constant relaxation time, on r²SCAN's bands with spin–orbit coupling", "program": "The DFT code and BoltzTraP2 26.3.1", "known_error": "In our only tests with gaps over 1 eV in r²SCAN, on three oxides and TiCoSb, whose gaps reach 2.2 eV, it fell short of all 14 measured coefficients, typically by a third."}, "notes": ["BoltzTraP2 interpolated the bands from 171 k-points that symmetry leaves distinct, and misses further points near the edges by about 2 meV.", "Each mass is that of one parabolic band with as many holes and the same conductivity or Seebeck coefficient.", "The values without an axis are for grains of all orientations side by side.", "While one sign of carrier conducts, the coefficient depends on how the relaxation time changes with energy, and not on its length. The second set of values has scattering in proportion to the density of states, which in doped crystals missed measurements by more, nearly always falling short, and sometimes had the wrong sign.", "Doping only moves the Fermi level in the static crystal's bands, which is crude at 10²¹ per cm³. Phonon drag and polarons are left out, and whether the crystal can be so doped or so heated isn't calculated.", "The remaining notes are on the crystal's structure and ground state.", "The gap in r²SCAN is typically 20 to 30% too narrow, by our tests."], "caution": "Some of these results are doubtful; see the notes after them.", "structure": {"cell": {"a": 7.787, "b": 7.935, "c": 5.645}, "sites": [["Ga", "4g", 0.1559, 0.3376, 0], ["Al", "4e", 0, 0, 0.245], ["As", "4h", 0.1892, 0.6851, 0.5], ["O", "2c", 0, 0.5, 0], ["O", "4g", 0.1177, 0.8988, 0], ["O", "4h", 0.1354, 0.9082, 0.5], ["O", "8i", 0.1501, 0.1942, 0.2664]], "relaxed_in": "r²SCAN", "starting_structure": "a guess, made by putting other elements into another crystal's structure, and relaxing or resizing it with learned potentials"}, "values": {"net_doping_per_cm3": [1e+18, 1e+19, 1e+20, 1e+21], "seebeck_coefficient_microvolt_per_K": {"300 K": [763, 565, 370, 189], "600 K": [823, 625, 426, 227], "900 K": [840, 642, 443, 242]}, "seebeck_coefficient_with_scattering_by_density_of_states_microvolt_per_K": {"300 K": [683, 485, 293, 148], "600 K": [802, 604, 407, 219], "900 K": [839, 641, 443, 246]}, "seebeck_coefficient_by_axis_microvolt_per_K": {"a": {"300 K": [730, 533, 339, 175], "600 K": [823, 624, 426, 232], "900 K": [849, 650, 452, 253]}, "b": {"300 K": [788, 590, 393, 201], "600 K": [825, 627, 428, 226], "900 K": [836, 637, 438, 236]}, "c": {"300 K": [701, 503, 307, 132], "600 K": [807, 608, 411, 223], "900 K": [858, 660, 462, 268]}}, "conductivity_over_relaxation_time_1e18_per_ohm_m_s": {"300 K": [0.0061, 0.061, 0.61, 5.9], "600 K": [0.0055, 0.055, 0.55, 5.4], "900 K": [0.0048, 0.048, 0.48, 4.7]}, "conductivity_over_relaxation_time_by_axis_1e18_per_ohm_m_s": {"a": {"300 K": [0.0046, 0.046, 0.45, 3.8], "600 K": [0.0037, 0.037, 0.37, 3.5], "900 K": [0.0033, 0.033, 0.33, 3.2]}, "b": {"300 K": [0.011, 0.11, 1.2, 12], "600 K": [0.011, 0.11, 1.1, 11], "900 K": [0.01, 0.099, 0.99, 9.7]}, "c": {"300 K": [0.0022, 0.022, 0.21, 1.6], "600 K": [0.0014, 0.014, 0.14, 1.3], "900 K": [0.0012, 0.012, 0.12, 1.2]}}, "fermi_level_below_the_valence_band_top_eV": {"300 K": [-0.16, -0.1, -0.04, 0.03], "600 K": [-0.38, -0.26, -0.14, -0.01], "900 K": [-0.61, -0.43, -0.25, -0.06]}, "conductivity_mass_in_electron_masses": {"300 K": [4.6, 4.6, 4.7, 4.8], "600 K": [5.1, 5.1, 5.1, 5.2], "900 K": [5.8, 5.8, 5.9, 6.0]}, "seebeck_mass_in_electron_masses": {"300 K": [8.1, 8.1, 8.2, 8.7], "600 K": [6.4, 6.4, 6.4, 6.0], "900 K": [4.9, 4.9, 4.9, 4.6]}, "highest_power_factor_over_relaxation_time_1e10_W_per_m_K2_s": {"300 K": 21, "600 K": 28, "900 K": 28}, "doping_at_that_power_factor_per_cm3": {"300 K": 1e+21, "600 K": 1e+21, "900 K": 1e+21}, "seebeck_coefficient_at_that_power_factor_microvolt_per_K": {"300 K": 189, "600 K": 227, "900 K": 242}, "gap_of_these_bands_eV": 4.08}, "ground_state": {"method": "r²SCAN", "program": "dft", "energy_above_hull_meV_per_atom": 0, "magnetic_order": "none"}, "notes_on_the_results": {"notes": ["The bands have a gap of 4.08 eV, against a gap of 4.09 eV without spin–orbit coupling.", "Within 0.3 eV of their top, the valence bands have maxima at Γ (one valley), at the zone-boundary point k = (0.5, 0, 0) (one valley, 0.05 eV lower), at the zone-boundary point k = (0.5, 0, 0.5) (one valley, 0.07 eV lower), at the zone-boundary point k = (0, 0.5, 0.5) (one valley, 0.09 eV lower) and further off at other points. Here k is in the reciprocal axes of the conventional cell. Valleys with a barrier of under 15 meV between them count as one.", "The highest power factor is sought among the dopings of 10¹⁷ to 10²¹ per cm³ that give the coefficient the carriers' own sign, and leave the Fermi level within 0.5 eV of the gap. At 300, 600 and 900 K it is still rising at one of those limits."]}, "run_times": {"this_property": ["r²SCAN+SOC single point with band energies, 3 runs (30 atoms, 24 k-points): from 25 s (bands at 30 k-points) to 2.1 min (bands at 152 k-points) on 16 vCPUs (Intel Xeon), summing to 3.3 min.", "BoltzTraP2, band interpolation and Boltzmann transport (30 atoms, 14 bands, 171 irreducible k-points): 5 s on 4 vCPUs (AMD EPYC).", "BoltzTraP2, band interpolation and search for valleys (30 atoms, 14 bands, 171 irreducible k-points): 3 s on 4 vCPUs (AMD EPYC).", "Together these used 53 vCPU-minutes."]}}